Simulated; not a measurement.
{"formula": "UPdGa", "space_group": "P-62m", "property": "orbital make-up of the electronic states", "method": {"name": "r²SCAN, with Löwdin's projections of the states", "program": "our DFT code", "known_error": "In our tests on 61 crystals, our DFT code and VASP agreed within 0.05 eV on a centre and 1 point on a share nine times in ten, but another choice of orbitals often changes a share by 10 to 60% of itself, and typically moves a centre by 0.1 eV, or by 0.3 for an early metal's d and 0.7 for a metal's p."}, "notes": ["Our DFT code projects the states on free atoms' orbitals, made orthogonal by Löwdin's method, and our own script averages over energy, so counts and shares are approximate.", "A shell's centre is the mean energy of the middle 80% of its filled states, over all its element's atoms, and its marks are the means around their 10% and 90% points. Its count includes its share of the bonds, so a formally empty shell has one too.", "Energies are from the Fermi level, and states are counted down to −12 eV, or −17 for U 6d, Ga 4s and Ga 4p. A shell may have gaps between its marks, so its centre is a mean and needn't be a level. Weight in a distant band can pull a mark far out, and the centre too.", "In reality the 5f states of U are much changed by spin–orbit coupling and by correlation, which are left out, so their figures are only a rough guide.", "Densities of states are of both spins, and are converged to about 5%, except beside narrow peaks and in dips. Those at the Fermi level are averaged over about 0.1 eV, so beside a steep edge they take in its tail.", "The rest of the states lies in shells that aren't named, such as most elements' outer s, or in no orbital, as between the atoms. Most metals' empty p shells aren't projected on, so their neighbours' counts and shares take in part of that weight.", "The d shell of U is wide enough to take in part of the neighbours' states, so its weight in the filled states and at the Fermi level can be too high.", "The remaining notes are on the crystal's structure and ground state.", "A real form can lie above another if it is made at high pressure or temperature. DFT can also misrank two forms, as r²SCAN puts rutile above anatase, and hcp Co above bcc.", "A partly filled 5f shell has several states in r²SCAN, and a calculation can end in one that is up to 0.1 eV per atom above the lowest, with another gap and another ranking of the magnetic orders. In our tests, r²SCAN's volumes for metals with moments on uranium ran from 4% too small to 7% too large.", "DFT can miss strong correlation in the 5f bands of uranium, so the real states at the Fermi level may be quite different.", "r²SCAN can give a metal moments that are too large, or that the real one lacks, and can choose the wrong order."], "caution": "The crystal's structure or ground state is in some doubt; see the notes after the results.", "values": {"filled_shells": {"U 6d": {"electrons_per_atom": 2.6, "centre_eV": -2.75, "lower_mark_eV": -6.2, "upper_mark_eV": -0.5}, "U 5f": {"electrons_per_atom": 3.0, "centre_eV": -0.61, "lower_mark_eV": -2.3, "upper_mark_eV": -0.1}, "Pd 4d": {"electrons_per_atom": 9.0, "centre_eV": -4.04, "lower_mark_eV": -4.9, "upper_mark_eV": -2.9}, "Ga 4s": {"electrons_per_atom": 1.1, "centre_eV": -6.41, "lower_mark_eV": -8.6, "upper_mark_eV": -2.0}, "Ga 4p": {"electrons_per_atom": 2.0, "centre_eV": -2.64, "lower_mark_eV": -5.9, "upper_mark_eV": -0.5}}, "states_at_the_fermi_level_per_eV_per_atom": 0.99, "mean_states_per_eV_per_atom_in_ranges_from_the_fermi_level": {"−1.5 to 0 eV": 1.09, "−0.3 to 0 eV": 0.87, "0 to 0.3 eV": 0.72, "0 to 1.5 eV": 1.31}, "shares_at_the_fermi_level_percent": {"U 5f": 64, "U 6d": 15, "Ga 4p": 11, "Pd 4d": 6, "Ga 4s": 1, "the rest": 4}, "states_at_the_fermi_level_per_eV_per_atom_of_its_element": {"U 6d": 0.45, "U 5f": 1.9, "Pd 4d": 0.17, "Ga 4s": 0.024, "Ga 4p": 0.32}}, "structure": {"cell": {"a": 7.096, "c": 4.112}, "sites": [["U", "3f", 0.4217, 0, 0], ["Pd", "1a", 0, 0, 0], ["Pd", "2d", "1/3", "2/3", 0.5], ["Ga", "3g", 0.7624, 0, 0.5]], "relaxed_in": "r²SCAN", "starting_structure": "a calculated one from the Materials Project"}, "ground_state": {"method": "r²SCAN", "program": "our DFT code", "energy_above_hull_meV_per_atom": 28, "magnetic_order": "antiferromagnetic"}, "notes_on_the_results": {"notes": ["Within 1.5 eV of the Fermi level the density of states, per eV and atom and averaged over about 0.1 eV, is highest (2.34) at +1.25 eV. Within 1.5 eV of the Fermi level it is lowest (0.50) at the lower end of that range.", "The remaining notes are on the crystal's structure and ground state.", "The crystal lies 28 meV per atom above another structure of this formula, one from Alexandria in space group P6_3/mmc.", "The ground state's moments on uranium are the spins alone, without the orbital moments that spin–orbit coupling brings. The real moments on uranium, and their order, may be quite different, and in many such metals they vanish.", "In its magnetic order, a distortion shifts atoms by up to 0.03 Å, which is averaged out in the structure that is given."]}, "run_times": {"this_property": ["Our DFT code, r²SCAN single point with density of states (18 atoms, 7×7×7 k-mesh, 12×12×12 k-mesh for the density of states, spin-polarised): 10 min on 16 vCPUs (AMD EPYC)."]}}